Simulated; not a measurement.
{"formula": "Li2Al2Si3O10·2H2O", "space_group": "Fdd2", "property": "orbital make-up of the electronic states", "method": {"name": "r²SCAN, with Löwdin's projections of the states", "program": "our DFT code", "known_error": "In our tests on 61 crystals, our DFT code and VASP agreed within 0.05 eV on a centre and 1 point on a share nine times in ten, but another choice of orbitals often changes a share by 10 to 60% of itself, and typically moves a centre by 0.1 eV, or by 0.3 for an early metal's d and 0.7 for a metal's p."}, "notes": ["Our DFT code projects the states on free atoms' orbitals, made orthogonal by Löwdin's method, and our own script averages over energy, so counts and shares are approximate.", "A shell's centre is the mean energy of the middle 80% of its filled states, over all its element's atoms, and its marks are the means around their 10% and 90% points. Its count includes its share of the bonds, so a formally empty shell has one too.", "What a shell has below the lowest energy that is counted, as in the 2s bands of N, O and F, is left out, so its count can be short.", "Energies are from the valence-band top, and states are counted down to −12 eV. A shell may have gaps between its marks, so its centre is a mean and needn't be a level. Weight in a distant band can pull a mark far out, and the centre too.", "The shares of the highest filled and the lowest empty state are means over any states that are degenerate with them. Those within 0.3 eV can differ, since a flatter band nearby can outweigh that state.", "The remaining notes are on the crystal's structure and ground state.", "The gap in r²SCAN is typically 20 to 30% too narrow, by our tests."], "caution": "Some of these results are doubtful; see the notes after them.", "values": {"filled_shells": {"Al 3p": {"electrons_per_atom": 0.7, "centre_eV": -3.35, "lower_mark_eV": -5.2, "upper_mark_eV": -1.3}, "H 1s": {"electrons_per_atom": 0.4, "centre_eV": -6.47, "lower_mark_eV": -6.9, "upper_mark_eV": -3.5}, "Si 3p": {"electrons_per_atom": 0.9, "centre_eV": -4.04, "lower_mark_eV": -6.0, "upper_mark_eV": -1.8}, "O 2p": {"electrons_per_atom": 5.2, "centre_eV": -2.48, "lower_mark_eV": -6.0, "upper_mark_eV": -0.5}}, "shares_within_0.3_eV_of_the_valence_band_top_percent": {"O 2p": 98, "the rest": 1}, "shares_within_0.3_eV_of_the_conduction_band_bottom_percent": {"H 1s": 12, "O 2p": 3, "Al 3p": 3, "Si 3p": 1, "the rest": 81}, "shares_of_the_highest_filled_state_percent": {"O 2p": 99, "the rest": 1}, "shares_of_the_lowest_empty_state_percent": {"H 1s": 12, "O 2p": 2, "Al 3p": 1, "Si 3p": 1, "the rest": 84}}, "structure": {"cell": {"a": 17.453, "b": 18.71, "c": 6.459}, "sites": [["Li", "16b", 0.0294, 0.2051, 0], ["Al", "16b", 0.0362, 0.4074, 0.266], ["H", "16b", 0.0311, 0.3473, 0.8466], ["H", "16b", 0.0908, 0.3043, 0.7181], ["Si", "8a", 0, 0, 0.3795], ["Si", "16b", 0.1035, 0.0334, 0.0099], ["O", "16b", 0.0083, 0.428, 0.0146], ["O", "16b", 0.0387, 0.3028, 0.7694], ["O", "16b", 0.0428, 0.0929, 0.9316], ["O", "16b", 0.0628, 0.3182, 0.2852], ["O", "16b", 0.0771, 0.0054, 0.2387], ["O", "16b", 0.1082, 0.4663, 0.3507]], "relaxed_in": "r²SCAN", "starting_structure": "a calculated one from the Open Quantum Materials Database"}, "ground_state": {"method": "r²SCAN", "program": "our DFT code", "energy_above_hull_meV_per_atom": 16, "magnetic_order": "none"}, "notes_on_the_results": {"notes": ["The rest of the states lies in shells that aren't named, such as most elements' outer s, or in no orbital, as between the atoms. At the conduction-band bottom it is so large that the named shells are a poor description. Most metals' empty p shells aren't projected on, so their neighbours' counts and shares take in part of that weight."]}, "run_times": {"this_property": ["Our DFT code, r²SCAN single point with density of states (46 atoms, 5×5×5 k-mesh, 10×10×10 k-mesh for the density of states): 3.4 min on 16 vCPUs (AMD EPYC)."]}}